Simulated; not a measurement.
{"formula": "Sr3Bi2O", "space_group": "Pbam", "property": "Bader charges", "method": {"name": "r²SCAN+rVV10, with Bader's analysis of the density", "program": "our DFT code", "known_error": "In our tests on over 100 crystals, our DFT code's and VASP's mean charges of an element differed by 0.01 e in the median, and by about 0.3 e at most, in perchlorates, where our DFT code's match a calculation with all the electrons."}, "notes": ["A Bader charge is not an oxidation state: in a salt it's usually smaller, and in an alloy it also counts how the atoms share the space.", "Our own script averages the atoms' charges, and gives any maximum of the density on a bond between two like atoms of a non-metal or metalloid to those atoms.", "Electrons between the atoms, as in an electride, count as an atom's unless the density has a maximum there.", "The values leave out spin–orbit coupling."], "caution": "The crystal's structure or ground state is in some doubt; see the notes after the results.", "values": {"mean_charges_e": {"Sr": 1.42, "Bi": -1.37, "O": -1.52}, "mean_basin_volumes_Å3": {"Sr": 20.7, "Bi": 50.0, "O": 20.1}}, "structure": {"cell": {"a": 12.034, "b": 12.451, "c": 4.868}, "sites": [["Sr", "4g", 0.0328, 0.1689, 0], ["Sr", "4g", 0.1786, 0.5222, 0], ["Sr", "4h", 0.2464, 0.7339, 0.5], ["Bi", "4h", 0.0106, 0.378, 0.5], ["Bi", "4h", 0.1216, 0.9693, 0.5], ["O", "4g", 0.2281, 0.1899, 0]], "relaxed_in": "r²SCAN+rVV10", "starting_structure": "a guess, made by putting other elements into a known structure and scaling its cell"}, "ground_state": {"method": "r²SCAN+rVV10", "program": "our DFT code", "energy_above_hull_meV_per_atom": 74, "magnetic_order": "none"}, "notes_on_the_results": {"notes": ["The remaining notes are on the crystal's structure and ground state.", "Another structure of this formula, one from Alexandria in space group Cmcm, lies 32 meV per atom below the crystal.", "The ground state's bands, in r²SCAN+rVV10, touch or overlap only slightly, and that functional can close a real gap.", "Spin–orbit coupling takes the ground state's density of states at the Fermi level from 0.05 to 0.10 per eV per atom."]}, "run_times": {"this_property": ["Our DFT code, r²SCAN+rVV10 single point with Bader charges (24 atoms, 126 k-points): 26 s on 16 vCPUs (AMD EPYC)."]}}